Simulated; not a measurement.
{"material": "amorphous Hf₄₀Zr₃₅Al₂₅ oxide", "nominal_atomic_percent": {"Al": 8.7, "Hf": 13.91, "O": 65.22, "Zr": 12.17}, "how_its_cells_were_made": "The learned potential PET-MAD-S 1.6 cooled 6 melts of about 100 atoms (starting temperature 3900 to 4500 K) at 86 to 99 K/ps, with its pressure corrected to DFT's, to 45% of their starting temperature, and then to 300 K in a few ps. VASP, in r²SCAN+rVV10 without spin, then relaxed each glass's atoms and volume at 0 K. Springs kept the hot anions from pairing. So fast a quench leaves more disorder than a real glass has, and the composition may really crystallise or unmix.", "cell": "Number 3 of 6. One cell's values scatter about the glass's.", "atoms_in_the_cell": {"Al": 8, "Hf": 14, "O": 66, "Zr": 13}, "structure": {"method": "A learned potential's quench, last relaxed in r²SCAN+rVV10 by our DFT code.", "cubic_cell_side_angstrom": 10.717, "positions_angstrom": {"Al": [[6.26, 8.77, 2.11], [8.92, 4.26, 8.77], [10.24, 5.2, 0.93], [5.3, 5.36, 0.94], [7.79, 6.86, 0.33], [6.9, 0.69, 3.52], [4.73, 1.96, 1.43], [6.19, 0.52, 6.83]], "Hf": [[1.66, 5.92, 6.62], [3.25, 2.67, 5.74], [1.08, 10.38, 9.41], [4.44, 9.61, 4.75], [7.63, 6.51, 6.49], [7.7, 5.71, 3.19], [7.42, 10.14, 9.75], [4.47, 5.52, 4.35], [6.04, 4.97, 8.72], [0.11, 8.36, 0.88], [9.65, 0.67, 1.33], [1.33, 9.12, 6.01], [3.91, 2.04, 8.96], [10.09, 0.13, 4.43]], "O": [[9.5, 1.37, 5.79], [4.83, 1.64, 7.17], [5.68, 5.48, 2.64], [4.96, 3.47, 4.79], [2.98, 0.12, 9.38], [2.31, 8.37, 0.73], [0.73, 8.28, 9.51], [3.84, 0.94, 4.66], [3.7, 5.67, 0.25], [10.06, 4.18, 10.16], [0.68, 10.44, 0.67], [8.55, 0.31, 3.13], [4.43, 7.56, 4.38], [7.44, 3.72, 9.54], [6.3, 1.82, 2.32], [8.18, 1.16, 10.7], [7.77, 8.14, 9.77], [7.56, 0.73, 7.93], [5.04, 1.33, 10.45], [9.41, 9.99, 9.07], [9.58, 6.81, 0.22], [3.31, 2.7, 2.29], [6.27, 6.12, 10.4], [9.1, 2.65, 1.94], [8.57, 6.81, 4.7], [6.47, 5.56, 4.96], [1.3, 0.14, 4.98], [0.7, 7.75, 2.64], [3.76, 0.37, 1.69], [7.18, 4.33, 7.08], [4.05, 8.13, 9.67], [0.2, 7.43, 6.92], [5.84, 6.7, 7.49], [6.1, 9.83, 3.51], [5.77, 9.61, 6.31], [3.29, 9.33, 6.46], [1.2, 5.89, 0.54], [0.64, 3.86, 1.89], [8.0, 5.0, 1.21], [8.73, 5.94, 8.19], [0.17, 1.43, 9.39], [7.4, 7.44, 2.01], [5.41, 3.62, 0.79], [9.19, 9.44, 1.2], [10.29, 8.94, 4.83], [9.83, 3.13, 7.8], [6.75, 1.28, 5.22], [4.63, 8.26, 1.7], [1.71, 2.73, 4.45], [0.27, 1.21, 2.91], [1.8, 7.3, 5.0], [3.16, 4.8, 5.82], [2.97, 7.06, 7.72], [2.77, 9.51, 3.54], [6.33, 9.85, 0.73], [8.34, 3.85, 4.16], [2.27, 2.53, 7.56], [9.85, 5.56, 2.78], [5.58, 9.92, 8.9], [1.34, 5.28, 8.51], [3.02, 5.63, 2.91], [0.5, 10.32, 7.43], [2.47, 3.04, 10.29], [8.26, 8.28, 7.03], [0.29, 5.03, 5.13], [4.49, 3.94, 8.63]], "Zr": [[10.5, 3.54, 3.64], [6.85, 3.36, 5.38], [0.94, 3.35, 9.01], [2.43, 6.85, 9.81], [7.48, 2.97, 0.81], [2.51, 4.29, 1.32], [2.86, 7.73, 2.63], [4.66, 8.4, 7.76], [4.32, 9.85, 0.11], [9.52, 7.93, 8.49], [2.38, 0.93, 3.22], [9.56, 1.05, 7.76], [10.56, 6.91, 4.29]]}}, "density": {"method": "The volume that VASP's r²SCAN+rVV10 gave after the learned potential's quench.", "known_error": "It was 4% from the measured density (root mean square) in 45 oxide glasses and dense films.", "g_per_cm3": 6.69}, "thermal_conductivity": {"method": "Calculated by the harmonic theory of Allen and Feldman, in r²SCAN+rVV10 without spin, by our plane-wave PAW DFT code. That relaxed the cell's atoms again at its volume, to 0.003 eV/Å, and found its force constants by perturbation theory, at 500 eV and Γ. They were interpolated to 4×4×4 wavevectors, with the long-ranged forces of the Born charges. A mode's diffusivity sums its couplings to the others by the heat flux, and we gave that sum's delta function a Gaussian's standard deviation of 1.2 meV, which is four spacings of the lower half of the modes. The modes have Bose–Einstein statistics, and the structure is frozen at every temperature. Anharmonicity, the long free paths of sound waves, any electrons' heat and a film's interfaces are left out.", "known_error": "It usually reads low, and it failed its check on films. For about 55 bulk oxide glasses at room temperature, it gave a median 0.8 of the measured value, and 0.65 to 1.1 for eight in ten. About a quarter of those were measured as diffusivities, which we multiplied by our own heat capacities. For 19 oxide and nitride films the median was 0.8 too, but that range was 0.5 to 1.6, and it predicted the changes between one laboratory's films no better than assuming none. In–Zn and In–Ga–Zn oxides read 0.45 to 0.75, and no oxide of Hf or Zr could be checked. Other temperatures are nearly unchecked, and the cold values can be much lower still, as Si₃N₄'s was at 100 K.", "at_300_k_w_per_m_k": 0.893, "along_x_y_and_z_at_300_k_w_per_m_k": [0.887, 0.874, 0.919], "by_temperature_w_per_m_k": {"100 K": 0.407, "150 K": 0.586, "200 K": 0.722, "250 K": 0.821, "300 K": 0.893, "400 K": 0.985, "500 K": 1.04, "600 K": 1.07}}, "dielectric_response": {"method": "Perturbation theory in r²SCAN+rVV10 by our DFT code, on a shifted 2×2×2 mesh, with the ions' part from the harmonic modes at Γ. One soft mode can dominate that part in a cell.", "known_error": "These weren't themselves checked against measurements. In 356 oxide cells both constants were a median 2% above those of a method in VASP, whose static constant erred by about 25% against measured oxides. That one was 1.6 to 1.8 times too high for five of nine films with much La or Zr, and only 0.4 to 0.6 of the four highest measured constants, those of Nb₂O₅, SrTa₂O₆, LaLuO₃ and a bismuth borate.", "electronic_dielectric_constant": 4.17, "static_dielectric_constant": 18.3, "mean_born_charges_e": {"Al": 3.05, "Hf": 4.85, "O": -2.4, "Zr": 5.07}}, "run_times": ["r²SCAN+rVV10 relaxation, perturbation theory with a field and Allen–Feldman sums in our DFT code (101 atoms): 791 s on 16 vCPUs (AMD EPYC)."]}